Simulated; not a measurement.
{"formula": "Be2CoCl6", "space_group": "C2/c", "property": "refractive index and optical absorption", "method": {"name": "r²SCAN+U by independent particles, moved to HSE06's gap, without excitons, local fields, phonons or spin–orbit coupling", "program": "dft", "known_error": "We have no test on magnets, and in our tests on 54 other crystals with direct gaps over 1.2 eV, it missed the refractive index measured below the gap by 3% on average."}, "notes": ["In a magnet one shift for all transitions is crude, and those within an ion's own shell, which colour many such crystals, are missing.", "The onsets share the error of HSE06's gap. In our tests on 44 magnetic insulators of 3d metals, HSE06 missed the measured gap, mostly an edge of absorption, by 0.7 eV on average, and was usually too wide.", "Coordinates of k are in the reciprocal axes of the conventional cell.", "The remaining notes are on the crystal's structure and ground state.", "In our tests on five chlorides and bromides, the gap in r²SCAN with a U was up to 1.5 eV too narrow.", "r²SCAN+U can choose the wrong magnetic order, or give one to a crystal that really has none."], "values": {"refractive_index_at_long_wavelengths": 1.69, "electronic_permittivity": 2.86, "refractive_index_at_589_nm": 1.71, "birefringence_at_long_wavelengths": 0.009, "birefringence_at_589_nm": 0.01, "abbe_number": 45, "onset_of_direct_absorption_at_1_per_μm_eV": 4.69, "onset_above_band_gap_eV": 0.05, "onset_of_direct_absorption_at_10_per_μm_eV": 5.68, "direct_absorption_at_589_nm_per_μm": 0, "efficiency_of_an_ideal_solar_cell_0.5_μm_thick_by_direct_absorption_percent": 0.0}, "structure": {"cell": {"a": 12.386, "b": 12.6, "c": 5.792, "beta": 114.19}, "sites": [["Be", "8f", 0.2207, 0.0774, 0.3277], ["Co", "4e", 0, 0.2875, 0.25], ["Cl", "8f", 0.1071, 0.3926, 0.5915], ["Cl", "8f", 0.1196, 0.1958, 0.1069], ["Cl", "8f", 0.1806, 0.0639, 0.6335]], "relaxed_in": "r²SCAN+U (U = 2.3 eV on Co)", "starting_structure": "a calculated one from the Alexandria database"}, "ground_state": {"method": "r²SCAN+U", "program": "dft", "energy_above_hull_meV_per_atom": 32, "magnetic_order": "antiferromagnetic"}, "notes_on_the_results": {"notes": ["Every transition is moved up by 1.09 eV, which makes the least direct gap 4.66 eV, as in HSE06. The band gap in HSE06 is 4.64 eV, and without phonons nothing is absorbed between the two.", "The transition across r²SCAN+U's least direct gap, at a point near k = (0.04, 0.02, −0.38), is weak: its Kane energy 2|p|²/m is 0.02 eV, as a mean over polarisations. No transition at that point up to 3.0 eV higher has a mean Kane energy of 1 eV.", "Some polarisation reaches 1 per μm at 4.66 eV, and at 4.98 eV all of them do, a spread of 0.31 eV. The first polarisation lies along a and the last at 13° from a, 13° apart.", "Up to 12 eV, the mean ε₂, smoothed by 0.1 eV, has peaks of 0.59 at 5.7 eV and 1.3 at 8.4 eV."]}, "run_times": {"this_property": ["HSE06 single point with band energies (18 atoms, 18 k-points, bands at 5 k-points, spin-polarised): 92 s on 16 vCPUs (Intel Xeon).", "r²SCAN+U single point with independent-particle optics (18 atoms, 90 k-points, 150 bands, k·p interpolation between the k-points, spin-polarised): 2.3 min on 16 vCPUs (Intel Xeon).", "r²SCAN+U single point with independent-particle optics (18 atoms, 90 k-points, 1 k-point for the optics, 50 empty bands, spin-polarised): 2.2 min on 16 vCPUs (Intel Xeon).", "Together these used 95 vCPU-minutes."]}}